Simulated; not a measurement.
{"material": "Fe(110) on ScB₂(10−11) (aluminium diboride structure)", "family": "metal films on borides", "design": {"metal": "Fe(110)", "substrate": "ScB2(10-11)"}, "interface": "Fe(110) on ScB₂(10−11) (aluminium diboride structure)", "metal_structure": "bcc", "model": "A clean film on a clean face, at 0 K. It is strained to a common cell with at least six of its atoms to a layer, and never to a smaller one or a multiple of that, even where the two lattices match, so it usually meets the face at many different sites. The work of adhesion is the work to part them, or twice the metal's surface energy if that is less. The contact angle follows from it by the Young–Dupré equation.", "method": "r²SCAN+rVV10 with PAW at 450 eV, in the DFT code. The learned potential PET-MAD searched for the face's reconstruction and the film's placing, and DFT relaxed the lowest that it found, with the ceramic's lower half held and the film's outer layers rigid. There is no dipole correction. Each material's crystal and surface energy, and an insulator's band edges, were calculated once beforehand, and aren't among this design's timed runs.", "check_against_measurements": {"summary": "The work of adhesion was compared with published wetting, mostly read at second hand (Samsonov 1973, Passerone 2006 and 2007, and others). Nearly all is of liquid drops, whose works were divided by 0.78, the median ratio of the liquids' measured tensions to the calculated surface energies. On 18 pairs, changes were 1.21 J/m² off, against 1.36 for predicting none. All 18 were calculated to wet fully, though 13 were measured at over 90°, perhaps on oxidised faces. Each value is then twice the metal's surface energy, whatever the substrate. With one disputed pair, Cu on TiB₂, the method is no better than predicting no change. The height is unchecked. Those pairs are all on TiB₂, ZrB₂ and HfB₂, so the other borides are unchecked, as are films of Sb, Bi and compounds.", "properties": {"work of adhesion": {"bar": "missed, with an error in a change of 1.21 J/m² where at most 0.45 was allowed, and 55% of signs right where 80% were needed", "least_change_taken_as_resolved": "1.3 J/m²"}}}, "warnings": ["PET-MAD has no spin and distorts iron films, so this placing is little better than random. A defect left in the film can lower the work by about 0.25 J/m².", "The pair was screened for reactions by a potential with no spin, which can miss this metal's."], "work_of_adhesion_J_per_m2": 3.93, "work_to_part_J_per_m2": 3.93, "work_to_part_before_sides_relax_J_per_m2": 4.6, "work_to_part_by_PET_MAD_J_per_m2": 5.1, "given_back_as_sides_relax_J_per_m2": {"film": 0.24, "ceramic": 0.42}, "contact_angle_degrees": 67, "metal_surface_energy_J_per_m2": 2.84, "ceramic_surface_energy_mean_of_both_faces_J_per_m2": 2.68, "first_layer_above_highest_ceramic_atom_angstrom": 1.73, "first_layer_to_nearest_ceramic_atom": {"Fe–B": {"least_angstrom": 2.15, "mean_angstrom": 2.3, "film_atoms": 10, "film_atoms_near_the_least": 8, "near_means_within_angstrom": 0.35}, "Fe–Sc": {"least_angstrom": 2.51, "mean_angstrom": 2.71, "film_atoms": 10, "film_atoms_near_the_least": 9, "near_means_within_angstrom": 0.35}}, "in_the_top_angstrom_of_a_cell_of_the_bare_face": "2 B and 1 Sc", "area_angstrom2": 55.8, "film_principal_strains": [0.0179, -0.0482], "angle_as_laid_between_film_shortest_in_plane_bond_and_face_shortest_repeat_degrees": 0.0, "k_mesh": [5, 2, 1], "crystals": ["ScB₂ is indexed in P6/mmm, with a = 3.139 Å, c = 3.518 Å, as DFT relaxed it. It started from the Crystallography Open Database's entry 1510831, which PET-MAD relaxed first."], "structure_relaxed_by_PET_MAD": {"cell_angstrom": [[-3.67, -2.96, 0.0], [7.85, -8.881, 0.0], [0.0, 0.0, 25.363]], "elements": ["B", "B", "B", "B", "Sc", "Sc", "Sc", "Sc", "B", "B", "B", "B", "B", "B", "B", "B", "Sc", "Sc", "Sc", "Sc", "B", "B", "B", "B", "B", "B", "B", "B", "Sc", "Sc", "Sc", "Sc", "B", "B", "B", "B", "B", "B", "B", "B", "Sc", "Sc", "Sc", "Sc", "B", "B", "B", "B", "Fe", "Fe", "Fe", "Fe", "Fe", "Fe", "Fe", "Fe", "Fe", "Fe", "Fe", "Fe", "Fe", "Fe", "Fe", "Fe", "Fe", "Fe", "Fe", "Fe", "Fe", "Fe", "Fe", "Fe", "Fe", "Fe", "Fe", "Fe", "Fe", "Fe", "Fe", "Fe", "Fe", "Fe", "Fe", "Fe", "Fe", "Fe", "Fe", "Fe"], "positions_angstrom": [[2.814, -5.664, 5.5], [1.769, -2.703, 5.5], [-2.946, -2.703, 5.5], [3.859, -8.624, 5.5], [1.554, -7.773, 5.573], [0.509, -4.813, 5.573], [-0.536, -1.853, 5.573], [6.269, -7.773, 5.573], [2.836, -3.991, 5.987], [-1.879, -3.991, 5.987], [4.926, -9.912, 5.987], [3.881, -6.952, 5.987], [0.282, -6.558, 7.416], [-0.763, -3.598, 7.416], [6.042, -9.518, 7.416], [4.997, -6.558, 7.416], [2.605, -5.739, 7.844], [1.56, -2.778, 7.844], [-3.155, -2.778, 7.844], [3.65, -8.699, 7.844], [1.289, -7.868, 8.146], [0.244, -4.908, 8.146], [-0.801, -1.948, 8.146], [6.004, -7.868, 8.146], [2.331, -7.504, 9.615], [1.274, -4.541, 9.569], [0.216, -1.594, 9.574], [3.359, -10.464, 9.63], [-0.04, -6.656, 9.926], [-1.09, -3.724, 9.924], [5.706, -9.642, 10.004], [4.671, -6.67, 10.012], [2.298, -5.818, 10.302], [1.248, -2.896, 10.273], [-3.463, -2.92, 10.314], [3.334, -8.805, 10.392], [3.328, -5.395, 11.712], [-1.388, -5.487, 11.66], [-2.411, -2.605, 11.713], [4.383, -8.433, 12.013], [2.003, -7.488, 12.102], [0.96, -4.617, 12.087], [-0.042, -1.776, 12.086], [3.119, -10.622, 12.129], [-0.391, -6.704, 12.443], [-1.398, -3.908, 12.45], [5.49, -9.884, 12.519], [4.363, -6.62, 12.532], [5.255, -11.921, 13.889], [3.075, -13.043, 14.317], [6.196, -14.465, 13.819], [7.603, -12.509, 14.245], [7.043, -17.018, 13.879], [8.487, -15.062, 14.251], [9.292, -17.498, 14.352], [7.751, -19.36, 14.131], [10.129, -19.686, 14.488], [12.227, -18.536, 14.159], [4.003, -11.272, 15.907], [5.529, -9.463, 16.104], [4.886, -13.594, 15.772], [6.375, -11.769, 15.998], [5.706, -15.987, 15.76], [7.216, -14.162, 15.977], [8.011, -16.549, 16.012], [10.146, -15.389, 15.896], [8.806, -18.926, 16.105], [10.925, -17.806, 16.022], [4.98, -12.087, 17.844], [3.146, -13.567, 17.844], [5.817, -14.455, 17.844], [7.652, -12.975, 17.844], [6.653, -16.824, 17.844], [8.488, -15.343, 17.844], [9.324, -17.712, 17.844], [7.489, -19.192, 17.844], [10.16, -20.08, 17.844], [11.995, -18.6, 17.844], [3.645, -11.643, 19.863], [5.48, -10.163, 19.863], [4.481, -14.011, 19.863], [6.316, -12.531, 19.863], [5.317, -16.379, 19.863], [7.152, -14.899, 19.863], [7.988, -17.268, 19.863], [9.823, -15.787, 19.863], [8.824, -19.636, 19.863], [10.659, -18.156, 19.863]]}, "structure_relaxed_by_DFT": {"cell_angstrom": [[-3.67, -2.96, 0.0], [7.85, -8.881, 0.0], [0.0, 0.0, 25.363]], "elements": ["B", "B", "B", "B", "Sc", "Sc", "Sc", "Sc", "B", "B", "B", "B", "B", "B", "B", "B", "Sc", "Sc", "Sc", "Sc", "B", "B", "B", "B", "B", "B", "B", "B", "Sc", "Sc", "Sc", "Sc", "B", "B", "B", "B", "B", "B", "B", "B", "Sc", "Sc", "Sc", "Sc", "B", "B", "B", "B", "Fe", "Fe", "Fe", "Fe", "Fe", "Fe", "Fe", "Fe", "Fe", "Fe", "Fe", "Fe", "Fe", "Fe", "Fe", "Fe", "Fe", "Fe", "Fe", "Fe", "Fe", "Fe", "Fe", "Fe", "Fe", "Fe", "Fe", "Fe", "Fe", "Fe", "Fe", "Fe", "Fe", "Fe", "Fe", "Fe", "Fe", "Fe", "Fe", "Fe"], "positions_angstrom": [[2.814, -5.664, 5.5], [1.769, -2.703, 5.5], [-2.946, -2.703, 5.5], [3.859, -8.624, 5.5], [1.554, -7.773, 5.573], [0.509, -4.813, 5.573], [-0.536, -1.853, 5.573], [6.269, -7.773, 5.573], [2.836, -3.991, 5.987], [-1.879, -3.991, 5.987], [4.926, -9.912, 5.987], [3.881, -6.952, 5.987], [0.282, -6.558, 7.416], [-0.763, -3.598, 7.416], [6.042, -9.518, 7.416], [4.997, -6.558, 7.416], [2.605, -5.739, 7.844], [1.56, -2.778, 7.844], [-3.155, -2.778, 7.844], [3.65, -8.699, 7.844], [1.289, -7.868, 8.146], [0.244, -4.908, 8.146], [-0.801, -1.948, 8.146], [6.004, -7.868, 8.146], [2.332, -7.499, 9.592], [1.284, -4.539, 9.561], [0.236, -1.58, 9.572], [3.374, -10.46, 9.602], [-0.034, -6.663, 9.923], [-1.079, -3.711, 9.926], [5.723, -9.631, 9.978], [4.679, -6.667, 9.98], [2.316, -5.826, 10.288], [1.27, -2.885, 10.271], [-3.441, -2.887, 10.311], [3.362, -8.795, 10.34], [3.36, -5.42, 11.726], [-1.349, -5.471, 11.687], [-2.369, -2.541, 11.755], [4.423, -8.416, 11.856], [2.045, -7.532, 12.079], [1.014, -4.631, 12.046], [0.001, -1.732, 12.038], [3.132, -10.556, 12.073], [-0.326, -6.719, 12.386], [-1.342, -3.853, 12.409], [5.473, -9.792, 12.518], [4.39, -6.692, 12.462], [5.282, -11.85, 14.024], [3.383, -13.292, 14.418], [6.237, -14.398, 13.932], [7.846, -12.658, 14.305], [7.072, -16.931, 14.038], [8.739, -15.252, 14.294], [9.572, -17.743, 14.352], [7.752, -19.227, 14.327], [10.352, -20.015, 14.435], [12.176, -18.492, 14.342], [3.98, -11.506, 16.33], [5.767, -9.997, 16.368], [4.84, -13.874, 16.276], [6.611, -12.337, 16.305], [5.647, -16.238, 16.245], [7.442, -14.71, 16.275], [8.247, -17.107, 16.31], [10.094, -15.647, 16.323], [9.084, -19.481, 16.38], [10.937, -18.027, 16.369], [5.292, -11.901, 18.357], [3.457, -13.381, 18.357], [6.128, -14.269, 18.357], [7.963, -12.789, 18.357], [6.964, -16.638, 18.357], [8.799, -15.158, 18.357], [9.636, -17.526, 18.357], [7.801, -19.006, 18.357], [10.472, -19.894, 18.357], [12.307, -18.414, 18.357], [3.957, -11.457, 20.376], [5.792, -9.977, 20.376], [4.793, -13.825, 20.376], [6.628, -12.345, 20.376], [5.629, -16.194, 20.376], [7.464, -14.713, 20.376], [8.3, -17.082, 20.376], [10.135, -15.602, 20.376], [9.136, -19.45, 20.376], [10.971, -17.97, 20.376]]}, "notes_on_the_results": {"warnings": ["The ceramic's top, from which the height is taken, is at its highest B, and 0.28 Å above the bare face's. Of the atoms in its outer 1 Å, 5 of 8 B have risen by 0.10 to 0.28 Å and 2 of 4 Sc have sunk by 0.12 to 0.13 Å. The rest have kept their heights within 0.1 Å."]}, "run_times": ["search of a film's placings with PET-MAD (88 atoms): 69 s on 16 vCPUs (AMD EPYC).", "r²SCAN+rVV10 relaxation of a slab, 6 runs (40 to 88 atoms): 37 to 1,521 s each on 16 vCPUs (AMD EPYC, Intel Xeon)."]}